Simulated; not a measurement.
{"formula": "V15Mn", "space_group": "Cmmm", "property": "electric field gradients and quadrupole couplings", "method": {"name": "r²SCAN", "program": "dft", "known_error": "In our tests on 74 crystals, none a known magnet or with a U, 83 quadrupole couplings lay typically 10% from the measured ones, but small ones can be far off, and in four salts with nearly degenerate d orbitals Fe's Mössbauer splittings were mostly 1.6 to 3 times too large."}, "notes": ["The gradients are for atoms at rest. Vzz is the tensor's principal value of largest size. A coupling is the size of eQVzz/h, for the isotope's tabulated quadrupole moment Q (Stone, IAEA, INDC(NDS)-0833, 2021). A site's number counts its element's sites in the structure's order.", "The gradients are those of the magnetic state, whose order, uneven filling of the orbitals or slight distortion can give a site a gradient or an asymmetry that the structure's symmetry forbids. Where it makes a site's atoms differ, the largest is given. An NQR line leaves out the hyperfine field of that order, which would split it.", "The remaining notes are on the crystal's structure and ground state.", "r²SCAN can give a metal moments that are too large, or that the real one lacks, and can choose the wrong order."], "caution": "Some of these results are doubtful; see the notes after them.", "values": {"sites": {"V1": {"Vzz_1e21_V_per_m2": -0.34, "asymmetry": 0.62, "Vzz_axis": "along c", "isotope": "51V", "quadrupole_coupling_size_MHz": 0.431, "highest_NQR_line_MHz": 0.089}, "V2": {"Vzz_1e21_V_per_m2": 0.44, "asymmetry": 0.62, "Vzz_axis": "along a", "isotope": "51V", "quadrupole_coupling_size_MHz": 0.558, "highest_NQR_line_MHz": 0.115}, "V3": {"Vzz_1e21_V_per_m2": 1.13, "asymmetry": 0.59, "Vzz_axis": "along a", "isotope": "51V", "quadrupole_coupling_size_MHz": 1.42, "highest_NQR_line_MHz": 0.294}, "V4": {"Vzz_1e21_V_per_m2": -0.25, "asymmetry": 0.58, "Vzz_axis": "at 56° to its shortest bond (to V)", "isotope": "51V", "quadrupole_coupling_size_MHz": 0.314, "highest_NQR_line_MHz": 0.065}, "V5": {"Vzz_1e21_V_per_m2": -0.58, "asymmetry": 0.44, "Vzz_axis": "at 30° to its shortest bond (to Mn)", "isotope": "51V", "quadrupole_coupling_size_MHz": 0.728, "highest_NQR_line_MHz": 0.153}, "V6": {"Vzz_1e21_V_per_m2": 0.83, "asymmetry": 0.31, "Vzz_axis": "at 50° to its shortest bond (to V)", "isotope": "51V", "quadrupole_coupling_size_MHz": 1.05, "highest_NQR_line_MHz": 0.223}, "V7": {"Vzz_1e21_V_per_m2": -0.27, "asymmetry": 0.23, "Vzz_axis": "along its bonds to Mn and V", "isotope": "51V", "quadrupole_coupling_size_MHz": 0.34, "highest_NQR_line_MHz": 0.073}, "Mn": {"Vzz_1e21_V_per_m2": -0.2, "asymmetry": 0.83, "isotope": "55Mn", "quadrupole_coupling_size_MHz": 1.59, "highest_NQR_line_MHz": 0.433}}}, "structure": {"cell": {"a": 5.958, "b": 8.426, "c": 8.391}, "sites": [["V", "2a", 0, 0, 0], ["V", "2b", 0.5, 0, 0], ["V", "2c", 0.5, 0, 0.5], ["V", "4e", 0.25, 0.25, 0], ["V", "4f", 0.25, 0.25, 0.5], ["V", "8n", 0, 0.2516, 0.249], ["V", "8o", 0.2478, 0, 0.2531], ["Mn", "2d", 0, 0, 0.5]], "relaxed_in": "r²SCAN", "starting_structure": "a guess, made by putting other elements into another crystal's structure, and relaxing or resizing it with learned potentials"}, "ground_state": {"method": "r²SCAN", "program": "dft", "energy_above_hull_meV_per_atom": 9, "magnetic_order": "ferrimagnetic", "kind_of_order_is_decided_in_this_method": false}, "notes_on_the_results": {"notes": ["At V1, a coarser mesh of k-points changes the gradient by 6%.", "At V4, a coarser mesh of k-points changes the gradient by 8%.", "At V7, a coarser mesh of k-points changes the gradient by 5%.", "By Löwdin's projections, V3's d orbitals hold 4.06 electrons, and dxy + dx²−y² − (dxz + dyz)/2 − dz² is −0.01, with z along the axis of Vzz; V5's d orbitals hold 4.01 electrons, and dxy + dx²−y² − (dxz + dyz)/2 − dz² is +0.05, with z along the axis of Vzz; V6's d orbitals hold 4.05 electrons, and dxy + dx²−y² − (dxz + dyz)/2 − dz² is +0.01, with z along the axis of Vzz. These counts move charge from anions to cations, so they compare only between sites with like neighbours, and to about 0.03 electron. A positive imbalance makes Vzz more positive, but uneven p orbitals, which aren't counted, often outweigh it.", "At Mn, a coarser mesh of k-points may change the gradient by up to a quarter, or by 0.04 × 10²¹ V/m² where it is small.", "Where the asymmetry is near 1, Vzz's sign and axis say little.", "The remaining notes are on the crystal's structure and ground state.", "The magnetic order is undecided, since the lowest states are too close to rank with confidence."]}, "run_times": {"this_property": ["r²SCAN single point with electric field gradients, 2 runs (16 atoms, spin-polarised): 73 s (420 k-points) and 2.5 min (960 k-points) on 16 vCPUs (AMD EPYC).", "r²SCAN single point (16 atoms, 968 k-points, spin-polarised): 3.0 min on 16 vCPUs (AMD EPYC).", "Together these used 1.8 vCPU-hours."]}}